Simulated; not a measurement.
{"formula": "Ti", "space_group": "P6_3/mmc", "property": "barrier to an atom's migration", "of": {"atom": "Ti", "mechanism": "vacancy", "path": "the easiest"}, "method": {"name": "r²SCAN in a supercell, on paths from nudged elastic bands in the learned potential PET-MAD", "program": "The DFT code, with UPET 0.3.1 and ASE 3.30 for the paths", "known_error": "For vacancies in eight pure metals in our tests, plain r²SCAN missed measured barriers by 0.12 eV on average."}, "notes": ["The barrier is the least energy, above the lowest form of one isolated vacancy, at which the hops that were found join into an endless path. The energy to make the vacancy, its binding to other defects, and zero-point motion are left out.", "The supercell has 48 atoms and repeats every 9.3 Å, with the crystal's lattice held. The vacancy is neutral, since the crystal is a metal.", "The potential's own values and the size corrections come from structures that the learned potential PET-MAD relaxed and DFT didn't. The potential was trained on r²SCAN.", "Each energy has its own size correction, for the strain between the defect and its periodic copies, which the potential finds in a cell of 288 atoms.", "Fixed settings of the search for hops, unless a run says otherwise: BFGS relaxes the defect's forms to 0.015 eV/Å or for 150 steps, whichever comes first. A band starts with 5 to 9 images between its ends, and has springs of 1 eV/Å² and the improved tangent. FIRE moves it to 0.3 eV/Å or for 25 steps, and then, with its top image climbing and looser limits for the others, to 0.04 eV/Å or for 80 steps. A band that passes a resting place is split there. A top image that hasn't settled is then moved on its own, by BFGS. A hop is given up if its ends relax to other places, if over 0.12 eV/Å is left on its top image, or if an atom jumps over 2.2 Å between images. In a larger cell BFGS relaxes each form and saddle to 0.01 eV/Å or for 110 steps, with a saddle kept from moving along its band. Any band still running 120 minutes into the search is stopped, and so is any relaxation at 180 minutes.", "Fixed settings of DFT's correction of a hop: it takes up to 10 quasi-Newton steps, which start from the potential's force constants and move no atom over 0.2 Å. They end once the next is predicted to change the energy by under 0.02 eV, or 0.06 after the last that is allowed, and that change is added. A saddle whose first forces reach 0.15 eV/Å (rms) is also tested by a step off it.", "The remaining notes are on the crystal's structure and ground state.", "A real form can lie above another if it is made at high pressure or temperature. DFT can also misrank two forms, as r²SCAN puts rutile above anatase, and hcp Co above bcc."], "caution": "Some of these results are doubtful; see the notes after them.", "structure": {"cell": {"a": 2.936, "c": 4.638}, "sites": [["Ti", "2c", "1/3", "2/3", 0.25]], "relaxed_in": "r²SCAN", "starting_structure": "a measured one from the Crystallography Open Database"}, "values": {"barrier_eV": 0.59, "path_crosses_the_crystal": "in the ab plane", "hops_calculated_in_DFT": [{"between": "two Ti sites", "length_Å": 2.94, "direction": "along a", "saddle_above_the_lowest_form_eV": 0.59}], "neighbours_of_the_moving_atom": {"at_the_limiting_saddle": "6 Ti at 2.54 to 2.94 Å", "nearest_other_atom_there": "Ti at 3.10 Å", "nearest_Ti_there_had_they_not_moved": "2.29 to 3.01 Å", "nearest_Ti_when_it_is_on_its_lattice_site": "12 at 2.87 to 2.94 Å"}, "size_correction_in_the_barrier_eV": -0.05, "by_the_learned_potential_alone": {"barrier_eV": 0.46, "energies_along_the_limiting_hop_without_size_correction_eV": [0.0, 0.07, 0.33, 0.51, 0.5, 0.51, 0.33, 0.08, 0.0], "limiting_hop_bows_by_Å": 0.3}}, "ground_state": {"method": "r²SCAN", "program": "dft", "energy_above_hull_meV_per_atom": 22, "magnetic_order": "none"}, "notes_on_the_results": {"notes": ["For the vacancy, DFT's energy is that of a structure which the potential relaxed and DFT didn't, since DFT's forces on it were already small.", "On the potential's vacancy and saddle, r²SCAN found forces of 0.09 eV/Å (rms). Relaxing the saddle in r²SCAN moved atoms by up to 0.17 Å. That took 2 steps for the saddle.", "Joining hops into one network in all three directions takes 0.66 eV, by a calculation that rests partly on structures which only the potential relaxed.", "In the supercell the potential has 0.51 eV for the saddle that limits its own easiest path, and on the same structures, with no atom moved, a second potential, PET-OMat, has 0.48 eV.", "The search follows a limited number of forms and hops, and can miss a lower path. Of 3 candidate hops, 2 were followed to a saddle.", "The remaining notes are on the crystal's structure and ground state.", "The crystal lies 22 meV per atom above another structure of this formula, one from the Materials Project in space group P6/mmm."]}, "run_times": {"this_property": ["The learned potential PET-MAD, relaxations and nudged elastic bands for a vacancy's hops (47 atoms, at least 2 paths, minima and saddles relaxed again with 287 atoms): 50 s on 16 vCPUs (Intel Xeon).", "The learned potential PET-MAD, finite-difference Hessian to precondition DFT's steps, 2 runs (47 atoms): 26 to 34 s each on 4 vCPUs.", "r²SCAN single point, 4 runs (47 atoms, 80 k-points): 52 s to 5.0 min each on 16 vCPUs, summing to 11 min.", "Together these used 3.1 vCPU-hours."]}}